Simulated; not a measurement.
{"formula": "OsO4", "space_group": "C2/c", "property": "a calculation that gave no result", "of": "relaxed structure and ground state", "method": {"name": "AM05", "program": "VASP 6.6.1", "in_general": "The crystal is relaxed with density functional theory in VASP, a plane-wave PAW code, using AM05, a GGA functional, with spin. DFT starts from a learned potential's guess (PET-MAD or PET-OMat) where that lies near the starting structure, and from the starting structure too where the guess goes far. A few collinear magnetic orders are tried wherever a moment survives, and the relaxation keeps the starting symmetry unless such an order lowers it. All this is at 0 K, for perfectly ordered crystals, without zero-point energy, spin–orbit coupling, a Hubbard U or long-range dispersion forces. VASP gives the energies, forces and stresses, and our own optimiser moves the atoms and the cell, with the stress corrected for the finite cutoff.", "caveats": ["An early structure has it in C2. This is the later one, in C2/c."]}, "notes": ["Its times may leave out other runs that it had begun."], "structure": {"relaxed_in": null, "starting_structure": "a calculated one from the Materials Project", "before_relaxation": {"space_group": "C2/c", "cell": {"a": 9.322, "b": 4.436, "c": 8.466, "beta": 116.43}, "sites": [["Os", "4e", 0, 0.2467, 0.25], ["O", "8f", 0.1172, 0.0232, 0.4252], ["O", "8f", 0.1192, 0.47, 0.1927]]}}, "notes_on_the_results": {"notes": ["The electrons did not reach self-consistency."]}, "run_times": {"this_calculation": ["VASP, AM05 single point (10 atoms, 30 k-points, spin-polarised, light settings): 28 s on 16 vCPUs (AMD EPYC).", "The learned potential PET-OMat, finite-difference Hessian to precondition DFT's relaxation (10 atoms): 8 s on 4 vCPUs (AMD EPYC).", "VASP, AM05 relaxation, with its SCF unconverged, 2 runs (10 atoms, 30 k-points): 24 to 73 min each on 16 vCPUs (Intel Xeon).", "VASP, check of an input that wasn't run, unfinished: 1 s on 16 vCPUs (Intel Xeon).", "Together these used 26 vCPU-hours."]}}